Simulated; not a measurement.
{"material": "amorphous SiO₂/largely crystalline HfO₂ with an oxide layer of 75% Pb and 25% Sm", "family": "dipole layers between amorphous silica and largely crystalline hafnia", "design": {"dopant": "Pb", "codopant": "Sm", "share": 25}, "added_cations_1e14_per_cm2": {"Pb": 5.44, "Sm": 1.81}, "method": "Learned potentials made this structure. NEP89 quenched the two films, and PET-MAD relaxed them, and then, with every mass set to 25 u, melted the middle of the stack at 5000 K, held it at 3200 K for 4.5 ps, cooled it to 1400 K in 9 ps and then to 100 K, and relaxed it. r²SCAN in our DFT code at 500 eV (PAW, Γ point, dipole correction) then relaxed it for up to 12 steps, towards 0.12 eV/Å. Atoms tagged 0 stayed where the potentials put them, and those tagged 2 moved as one body. The undoped stacks' and crystalline oxides' values were calculated beforehand in our DFT code, with the same PAW files. A threshold shift is the vacuum step of a blank, which is the same stack with a layer of HfO₂, less this stack's. The learned potential is poor for open 4f shells, so it melted Y in place of Sm, and only the DFT relaxation tells the two apart. There Sm is trivalent, with its 4f electrons held in the core, so their levels are left out of the gap.", "check_against_measurements": "This method missed its check: for six elements, differences between mean shifts were 0.32 V off, where 0.25 was allowed and predicting no change gives 0.44. That supports a large change's direction, and not its size. The other quantities are unchecked. No measured shift was compared for Pb. No measured shift was compared for Sm.", "limits": "There is no silicon channel, gate metal or fixed charge, and the layer was put at the interface by hand. The potentials have no explicit long-range electrostatics. PET-MAD's energies favour large dipoles more than r²SCAN's do, so it probably exaggerates differences between layers. The slab's free faces can set its gap. The melt's height is fixed by an assumed volume for each oxide, which the added thickness mostly repeats.", "note": "This is one small glass. Its step scatters from glass to glass by 0.6 to 1.2 V, depending on the layer, so only the mean of many is a prediction. A state's shares are as our DFT code divides it among the atoms, and another division would give other shares.", "caution": "Some of these results are doubtful; see the notes after them.", "zero_of_the_shifts": "The blank only adds HfO₂ to HfO₂, which should shift nothing, yet its vacuum step lies 0.26 ± 0.05 V from that of the stack with no layer, for an unknown cause. So the zero of these shifts is unsure by about that much, and those from the blank were mostly more negative than the measured ones.", "threshold_shift_of_all_cells_V": {"mean": -0.701, "standard_error": 0.072, "cells": 126, "mean_from_the_stack_with_no_layer": -0.436}, "r2SCAN": {"vacuum_step_hafnia_less_silica_eV": -1.02, "slab_gap_eV": 3.649, "highest_filled_state_shares": {"O": 0.75, "Si": 0.0, "Hf": 0.04, "Sm": 0.0, "Pb": 0.21}, "lowest_empty_state_shares": {"O": 0.38, "Si": 0.03, "Hf": 0.0, "Sm": 0.0, "Pb": 0.59}, "threshold_shift_V": -0.908, "largest_force_left_eV_per_angstrom": 0.113, "dopants": {"Pb": {"effective_coordination_number": 3.02, "oxygen_bond_angstrom": 2.283, "share_of_its_oxygens_on_Si": 0.17, "share_of_its_oxygens_on_Hf": 0.89}, "Sm": {"effective_coordination_number": 5.18, "oxygen_bond_angstrom": 2.315, "share_of_its_oxygens_on_Si": 0.0, "share_of_its_oxygens_on_Hf": 1.0}}, "Si_O_Si_bridges": 46, "oxygens_on_one_Si": 5, "O_O_bonds": 0}, "structure_from_the_learned_potentials": {"cell_angstrom": [10.5, 10.5, 30.0], "elements": "O O O O Si O O Si Si Si O O Si O O O O Si Si O O O O O Si Si O Si O O O O O Si Si Si O Si Si Si Si O O O O O O Si O O O O O O O O O O Si Si Si O O Si O O Si O O O Si O O O O O Hf O O Hf O O O O Hf O O O O O O O Hf O Hf O Hf O O Hf O O Hf Hf Hf Hf O Hf Hf O O Hf O O Hf O O O O O O Hf Hf O Hf O O O O O Hf Hf Hf O O Hf O Hf O O Hf O O O Sm O O O O O Pb Pb O Sm Pb O Pb Pb O Pb O", "tags": "10110100000110001001000101100101011111111000110110010101111011101001000121111222212212211111221112221112111221121212212121112112121222221221122211111111111111111", "positions_angstrom": [[1.837, 6.072, 10.93], [8.428, 9.501, 7.598], [1.231, 2.632, 9.79], [10.434, 7.588, 13.887], [6.46, 1.243, 6.122], [1.964, 5.98, 13.593], [7.334, 5.438, 5.839], [0.918, 10.482, 6.636], [5.293, 10.36, 8.367], [8.407, 6.592, 6.297], [3.147, 2.494, 6.205], [2.199, 7.81, 15.505], [7.718, 9.223, 11.201], [2.041, 4.934, 6.175], [6.105, 4.55, 8.089], [6.341, 0.931, 7.714], [5.108, 10.314, 9.952], [0.314, 2.493, 8.449], [7.405, 8.448, 8.294], [2.061, 9.88, 10.228], [0.814, 1.424, 7.359], [8.409, 8.034, 5.467], [5.873, 8.886, 7.905], [4.922, 5.303, 10.253], [0.693, 5.272, 7.043], [5.158, 10.302, 11.572], [5.629, 1.291, 12.034], [3.574, 0.929, 6.25], [9.287, 2.164, 8.842], [5.177, 2.734, 9.875], [3.861, 0.274, 7.726], [3.714, 9.941, 12.219], [2.281, 0.068, 5.738], [0.684, 9.479, 9.444], [10.072, 8.989, 13.15], [1.147, 6.85, 14.691], [3.456, 4.397, 12.198], [0.684, 6.421, 9.818], [8.978, 1.352, 10.268], [2.007, 5.104, 12.226], [2.173, 10.312, 11.786], [7.872, 6.982, 7.789], [10.147, 10.115, 5.688], [5.003, 0.852, 5.452], [6.302, 9.23, 12.032], [0.286, 7.984, 9.925], [0.218, 3.897, 7.708], [6.17, 2.546, 11.176], [1.978, 1.411, 12.009], [9.927, 5.966, 6.272], [1.153, 6.205, 8.271], [5.225, 6.345, 12.756], [7.592, 0.254, 5.462], [1.013, 9.545, 12.625], [3.555, 4.084, 8.216], [7.694, 2.629, 10.657], [10.161, 3.652, 17.535], [7.831, 0.24, 10.68], [0.906, 2.46, 11.388], [6.264, 4.364, 6.457], [4.898, 5.066, 11.906], [10.088, 0.059, 9.845], [9.968, 5.443, 10.156], [4.898, 4.13, 9.129], [9.893, 1.913, 11.541], [6.743, 2.852, 6.007], [3.355, 4.049, 6.59], [0.968, 3.856, 12.224], [0.94, 9.397, 7.84], [4.732, 4.597, 5.902], [8.635, 9.6, 5.989], [7.538, 8.259, 9.893], [4.559, 9.5, 22.733], [2.224, 9.303, 18.85], [10.236, 6.61, 18.185], [0.644, 1.815, 20.15], [2.361, 6.013, 20.379], [7.328, 0.754, 24.492], [2.03, 9.499, 22.526], [0.788, 2.501, 24.115], [7.327, 7.757, 24.504], [8.015, 10.106, 18.253], [7.327, 4.25, 24.498], [4.884, 4.255, 24.541], [7.92, 3.958, 17.507], [4.884, 7.749, 24.544], [4.563, 2.503, 22.728], [8.358, 0.828, 20.9], [2.354, 4.168, 16.286], [2.966, 5.73, 18.446], [8.039, 2.236, 18.586], [0.821, 4.859, 19.768], [6.032, 2.501, 24.121], [9.806, 9.5, 22.735], [1.701, 9.34, 16.842], [8.976, 8.631, 11.994], [9.276, 0.223, 15.965], [4.885, 0.753, 24.544], [7.278, 6.01, 22.543], [6.031, 9.5, 24.124], [9.269, 9.949, 14.138], [7.908, 5.605, 18.632], [4.072, 4.423, 17.284], [0.782, 6.001, 24.117], [9.618, 1.093, 19.203], [4.356, 9.619, 19.634], [8.396, 7.586, 20.795], [3.444, 7.751, 23.012], [6.027, 6.002, 24.124], [8.074, 4.379, 15.652], [0.685, 7.282, 20.635], [8.691, 7.753, 23.026], [9.977, 9.688, 19.916], [7.277, 9.502, 22.539], [2.445, 2.452, 20.246], [4.561, 6.003, 22.724], [10.14, 4.255, 24.546], [3.316, 4.266, 20.901], [2.081, 7.754, 24.49], [10.305, 8.933, 16.43], [9.807, 6.005, 22.731], [9.532, 5.975, 20.046], [7.644, 9.505, 20.171], [3.286, 0.658, 20.778], [3.447, 4.252, 23.009], [4.608, 9.986, 17.772], [0.165, 0.689, 17.521], [2.034, 2.504, 22.526], [5.939, 8.359, 19.916], [2.081, 4.248, 24.484], [0.957, 5.113, 17.586], [3.449, 0.751, 23.01], [8.695, 4.253, 23.024], [10.14, 0.753, 24.544], [9.81, 2.505, 22.732], [0.786, 9.499, 24.116], [3.28, 7.871, 20.822], [8.698, 0.752, 23.021], [2.08, 0.749, 24.48], [5.952, 0.401, 19.903], [1.226, 9.144, 20.559], [2.031, 6.008, 22.531], [10.138, 7.749, 24.548], [7.283, 2.507, 22.537], [1.366, 2.183, 16.393], [5.84, 3.344, 17.578], [10.108, 1.842, 15.165], [4.848, 5.691, 16.093], [0.341, 5.943, 15.762], [6.019, 3.878, 12.121], [4.754, 7.345, 14.689], [8.262, 2.747, 14.173], [2.306, 0.344, 15.883], [6.242, 0.935, 17.619], [7.898, 5.236, 10.166], [7.488, 1.111, 15.842], [6.287, 6.192, 20.379], [8.92, 7.119, 16.443], [2.95, 2.72, 18.376], [6.588, 2.624, 20.465], [8.616, 4.426, 20.929]]}, "structure_after_r2SCAN": {"cell_angstrom": [10.5, 10.5, 30.0], "elements": "O O O O Si O O Si Si Si O O Si O O O O Si Si O O O O O Si Si O Si O O O O O Si Si Si O Si Si Si Si O O O O O O Si O O O O O O O O O O Si Si Si O O Si O O Si O O O Si O O O O O Hf O O Hf O O O O Hf O O O O O O O Hf O Hf O Hf O O Hf O O Hf Hf Hf Hf O Hf Hf O O Hf O O Hf O O O O O O Hf Hf O Hf O O O O O Hf Hf Hf O O Hf O Hf O O Hf O O O Sm O O O O O Pb Pb O Sm Pb O Pb Pb O Pb O", "tags": "10110100000110001001000101100101011111111000110110010101111011101001000121111222212212211111221112221112111221121212212121112112121222221221122211111111111111111", "positions_angstrom": [[1.874, 6.058, 10.892], [8.428, 9.501, 7.598], [1.247, 2.639, 9.774], [10.508, 7.589, 13.826], [6.46, 1.243, 6.122], [2.02, 5.982, 13.546], [7.334, 5.438, 5.839], [0.918, 10.482, 6.636], [5.293, 10.36, 8.367], [8.407, 6.592, 6.297], [3.147, 2.494, 6.205], [2.292, 7.812, 15.443], [7.74, 9.217, 11.197], [2.041, 4.934, 6.175], [6.105, 4.55, 8.089], [6.341, 0.931, 7.714], [5.132, 10.329, 9.954], [0.314, 2.493, 8.449], [7.405, 8.448, 8.294], [2.103, 9.888, 10.198], [0.814, 1.424, 7.359], [8.409, 8.034, 5.467], [5.873, 8.886, 7.905], [4.933, 5.314, 10.245], [0.693, 5.272, 7.043], [5.188, 10.311, 11.572], [5.653, 1.3, 12.04], [3.574, 0.929, 6.25], [9.287, 2.164, 8.842], [5.19, 2.742, 9.883], [3.861, 0.274, 7.726], [3.743, 9.947, 12.212], [2.281, 0.068, 5.738], [0.709, 9.487, 9.445], [10.115, 8.986, 13.106], [1.221, 6.866, 14.64], [3.498, 4.394, 12.185], [0.698, 6.429, 9.815], [8.997, 1.357, 10.271], [2.051, 5.103, 12.19], [2.214, 10.32, 11.753], [7.872, 6.982, 7.789], [10.147, 10.115, 5.688], [5.003, 0.852, 5.452], [6.33, 9.239, 12.036], [0.318, 7.994, 9.935], [0.218, 3.897, 7.708], [6.192, 2.556, 11.177], [2.023, 1.419, 11.969], [9.927, 5.966, 6.272], [1.153, 6.205, 8.271], [5.264, 6.368, 12.738], [7.592, 0.254, 5.462], [1.044, 9.563, 12.578], [3.555, 4.084, 8.216], [7.715, 2.613, 10.661], [10.314, 3.731, 17.464], [7.865, 0.227, 10.666], [0.936, 2.463, 11.369], [6.264, 4.364, 6.457], [4.93, 5.086, 11.898], [10.126, 0.075, 9.849], [9.973, 5.468, 10.17], [4.898, 4.13, 9.129], [9.924, 1.921, 11.536], [6.743, 2.852, 6.007], [3.355, 4.049, 6.59], [1.01, 3.859, 12.199], [0.94, 9.397, 7.84], [4.732, 4.597, 5.902], [8.635, 9.6, 5.989], [7.543, 8.254, 9.892], [4.709, 9.52, 22.663], [2.338, 9.301, 18.786], [10.417, 6.701, 18.13], [0.827, 1.846, 20.031], [2.513, 6.045, 20.33], [7.478, 0.774, 24.423], [2.18, 9.518, 22.457], [0.938, 2.52, 24.045], [7.477, 7.776, 24.435], [8.151, 10.107, 18.142], [7.477, 4.269, 24.429], [5.034, 4.274, 24.472], [8.1, 3.996, 17.45], [5.034, 7.768, 24.474], [4.713, 2.522, 22.658], [8.492, 0.872, 20.798], [2.538, 4.272, 16.256], [3.131, 5.807, 18.406], [8.22, 2.228, 18.443], [0.975, 4.915, 19.687], [6.182, 2.521, 24.052], [9.956, 9.52, 22.666], [1.807, 9.358, 16.787], [8.997, 8.603, 11.976], [9.36, 0.236, 15.898], [5.036, 0.773, 24.474], [7.429, 6.029, 22.474], [6.181, 9.52, 24.055], [9.316, 9.958, 14.078], [8.095, 5.67, 18.549], [4.246, 4.523, 17.258], [0.932, 6.021, 24.048], [9.793, 1.109, 19.117], [4.504, 9.56, 19.571], [8.553, 7.613, 20.731], [3.594, 7.771, 22.943], [6.177, 6.022, 24.055], [8.173, 4.362, 15.59], [0.838, 7.329, 20.601], [8.842, 7.772, 22.956], [10.113, 9.717, 19.844], [7.427, 9.522, 22.47], [2.639, 2.463, 20.177], [4.711, 6.023, 22.655], [10.29, 4.274, 24.476], [3.461, 4.287, 20.838], [2.231, 7.774, 24.421], [10.418, 8.96, 16.321], [9.958, 6.024, 22.662], [9.701, 6.026, 19.979], [7.792, 9.516, 20.06], [3.42, 0.65, 20.707], [3.597, 4.272, 22.94], [4.714, 9.868, 17.701], [0.314, 0.683, 17.425], [2.184, 2.523, 22.457], [6.115, 8.326, 19.802], [2.231, 4.268, 24.414], [1.114, 5.183, 17.53], [3.599, 0.771, 22.94], [8.845, 4.273, 22.955], [10.291, 0.772, 24.474], [9.96, 2.524, 22.662], [0.936, 9.518, 24.047], [3.442, 7.892, 20.758], [8.848, 0.772, 22.952], [2.231, 0.769, 24.411], [6.071, 0.374, 19.83], [1.366, 9.189, 20.5], [2.181, 6.027, 22.461], [10.288, 7.769, 24.479], [7.433, 2.527, 22.468], [1.529, 2.228, 16.231], [6.017, 3.443, 17.539], [10.176, 1.848, 15.08], [4.995, 5.768, 16.025], [0.427, 5.959, 15.714], [6.051, 3.896, 12.11], [4.83, 7.423, 14.656], [8.327, 2.752, 14.09], [2.503, 0.305, 15.815], [6.278, 0.968, 17.483], [7.907, 5.252, 10.172], [7.566, 1.094, 15.684], [6.468, 6.174, 20.295], [9.016, 7.165, 16.419], [3.19, 2.74, 18.322], [6.787, 2.584, 20.366], [8.764, 4.46, 20.842]]}, "notes_on_the_results": {"known_limit": "Where our DFT code holds a lanthanide's 4f shell in the core, it uses pslibrary's PAW files with an added f projector. That projector was set by agreement with VASP, so a repeat in VASP isn't wholly independent. "}, "run_times": ["melt and quench of 2 cells with the learned potential PET-MAD, 64 runs (161 atoms): 2,015 to 6,331 s each on 4 vCPUs (AMD EPYC, Intel Xeon).", "r²SCAN relaxation in our DFT code, 127 runs (161 atoms): 126 to 974 s each on 16 vCPUs (AMD EPYC, Intel Xeon).", "HSE06 single point in our DFT code, 4 runs (161 atoms): 677 to 1,255 s each on 16 vCPUs (AMD EPYC, Intel Xeon)."]}